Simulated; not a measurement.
{"formula": "Cr2O2(PO4)(P2O7)", "space_group": "P2_1/c", "property": "magnetic ground state among collinear orders", "method": {"name": "r²SCAN+U (U = 1 eV on Cr)", "program": "dft", "known_error": "On oxides and halides with a U in our tests, it told rightly whether a magnet has a net moment or is an antiferromagnet in 158 of 184, missed measured ordered moments by 0.3 μB on average, and gave an order to 10 of 11 that really have none. Its competing phases and elements may have used any of our builds. Put on one zero, their energies agreed within 0.13 meV per atom in nine of ten, but about one magnetic run in fifty ended in another state."}, "notes": ["The moments are spins alone, and a site's is that within a sphere whose radius is about 0.4 of its atom's shortest bond.", "A label such as Cr1 counts that element's sites, in the structure's order.", "The polarisation is averaged over about 0.1 eV."], "caution": "Some of these results are doubtful; see the notes after them.", "structure": {"cell": {"a": 6.114, "b": 21.396, "c": 8.427, "beta": 125.98}, "sites": [["Cr", "4e", 0.0562, 0.0635, 0.2878], ["Cr", "4e", 0.2418, 0.7116, 0.956], ["P", "4e", 0.0392, 0.5827, 0.6514], ["P", "4e", 0.1459, 0.2044, 0.4231], ["P", "4e", 0.4805, 0.1024, 0.2099], ["O", "4e", 0.011, 0.7369, 0.6937], ["O", "4e", 0.0259, 0.0195, 0.7997], ["O", "4e", 0.0637, 0.1506, 0.2764], ["O", "4e", 0.0727, 0.1896, 0.5651], ["O", "4e", 0.1514, 0.5746, 0.5337], ["O", "4e", 0.2041, 0.6223, 0.8313], ["O", "4e", 0.2107, 0.0541, 0.5102], ["O", "4e", 0.2516, 0.1161, 0.9858], ["O", "4e", 0.2882, 0.7231, 0.5469], ["O", "4e", 0.2958, 0.5679, 0.2794], ["O", "4e", 0.3636, 0.0589, 0.286], ["O", "4e", 0.4432, 0.6669, 0.1972], ["O", "4e", 0.4504, 0.2143, 0.5482]], "relaxed_in": "r²SCAN+U (U = 1 eV on Cr)", "starting_structure": "a calculated one from the Alexandria database"}, "values": {"magnetic_order": "ferromagnetic", "kind_of_order_is_decided_in_this_method": true, "net_moment_μB_per_formula_unit": 1.0, "magnetisation_T": 0.052, "site_moments_μB": {"Cr1": 0.81, "Cr2": 0.79, "O2": -0.11, "O3": -0.03, "O5": -0.17, "O6": -0.11, "O7": -0.24, "O9": -0.27, "O13": -0.03}, "spin_polarisation_at_fermi_level_percent": 100, "whole_band_gap_of_the_insulating_spin_eV": 2.72, "list_of_orders": [{"order": "parallel spins", "energy_meV_per_magnetic_atom": 0}, {"order": "spins opposed in half of the Cr2–Cr2 pairs at 4.52 Å, none of the Cr1–Cr2 pairs at 4.76 Å and all of the Cr1–Cr1 pairs at 4.85 Å", "energy_meV_per_magnetic_atom": 4.3}, {"order": "spins opposed in all of the Cr2–Cr2 pairs at 4.52 Å, none of the Cr1–Cr2 pairs at 4.76 Å and none of the Cr1–Cr1 pairs at 4.85 Å", "energy_meV_per_magnetic_atom": 5.7}]}, "ground_state": {"method": "r²SCAN+U", "program": "dft", "energy_above_hull_meV_per_atom": 97}, "notes_on_the_results": {"notes": ["By their coarse meshes of k-points, the list's energies can be several meV off.", "This is the lowest state found from 25 collinear starts. The list's distances and energies, per Cr, are from rougher runs with fewer k-points, on the structure relaxed from parallel spins. With the full k-points, and relaxed only where that promised a gain, the best other state lies 4.4 meV per Cr higher. The list leaves out further states, from +5.8 up.", "The electrons with a U may settle in several states, and this is the lowest that a search found in this cell.", "The ground state's Fermi level lies about 0.3 eV below a gap of about 1.1 eV, with 4 holes between them for every 72 atoms. It is a half-metal, with its gap in the minority spin.", "The crystal comes out as a metal with its U, which suits insulators: a U favours moments, and an order of charges or orbitals that would open a gap can be missed."]}}